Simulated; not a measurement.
{"formula": "YPd6Au2", "space_group": "P4_2/mnm", "property": "Bader charges", "method": {"name": "r²SCAN, with Bader's analysis of the density", "program": "our DFT code", "known_error": "In our tests on over 100 crystals, our DFT code's and VASP's mean charges of an element differed by 0.01 e in the median, and by about 0.3 e at most, in perchlorates, where our DFT code's match a calculation with all the electrons."}, "notes": ["Sites are numbered by element in the order of the structure's list, and are given only where an element's atoms differ by 0.05 e or more.", "A Bader charge is not an oxidation state: in a salt it's usually smaller, and in an alloy it also counts how the atoms share the space.", "Our own script averages the atoms' charges, and gives any maximum of the density on a bond between two like atoms of a non-metal or metalloid to those atoms.", "Electrons between the atoms, as in an electride, count as an atom's unless the density has a maximum there.", "The values leave out spin–orbit coupling."], "structure": {"cell": {"a": 8.464, "c": 4.145}, "sites": [["Y", "2a", 0, 0, 0], ["Pd", "4f", 0.3343, 0.3343, 0], ["Pd", "8i", 0.005, 0.3362, 0], ["Au", "4g", 0.3239, 0.6761, 0]], "relaxed_in": "r²SCAN", "starting_structure": "a calculated one from the Alexandria database"}, "values": {"mean_charges_e": {"Y": 1.78, "Pd": -0.16, "Au": -0.4}, "charges_of_unlike_sites_e": {"Pd1": -0.22, "Pd2": -0.13}, "mean_basin_volumes_Å3": {"Y": 12.8, "Pd": 16.3, "Au": 18.8}}, "ground_state": {"method": "r²SCAN", "program": "our DFT code", "energy_above_hull_meV_per_atom": 0, "magnetic_order": "none"}, "run_times": {"this_property": ["Our DFT code, r²SCAN single point with Bader charges (18 atoms, 300 k-points): 64 s on 4 vCPUs (Intel Xeon)."]}}